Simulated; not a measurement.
{"formula": "SrEu2(AsO4)2", "space_group": "R-3m", "property": "magnetocrystalline anisotropy and orbital moments", "method": {"name": "r²SCAN with spin–orbit coupling, by second variation with a local stand-in for r²SCAN's exchange–correlation kernel in the spins' response, and then self-consistently", "program": "dft", "known_error": "On insulators of Gd and Eu in our tests, the results that passed our checks missed the measured anisotropy by up to 0.4 meV for each such atom."}, "notes": ["These values belong to the calculated collinear order, which may well not be the real one, and another order would have others.", "The finest k-mesh has 864 points, with 106 empty bands and a smearing of 0.05 eV.", "The remaining notes are on the crystal's structure and ground state.", "r²SCAN can make the volume of a compound of divalent Eu 5% too small.", "r²SCAN puts europium's filled 4f states too high, so the real gap may be much wider than r²SCAN's.", "r²SCAN can choose the wrong magnetic order, or give one to a crystal that really has none."], "caution": "Some of these results are doubtful; see the notes after them.", "values": {}, "structure": {"cell": {"a": 5.581, "c": 20.019}, "sites": [["Sr", "3a", 0, 0, 0], ["Eu", "6c", 0, 0, 0.2023], ["As", "6c", 0, 0, 0.4061], ["O", "6c", 0, 0, 0.3222], ["O", "18h", 0.1652, 0.8348, 0.5656]], "relaxed_in": "r²SCAN", "starting_structure": "a calculated one, made by putting other elements into a structure from the Materials Project or the Crystallography Open Database and relaxing it with the learned potential PET-OMat"}, "ground_state": {"method": "r²SCAN", "program": "dft", "energy_above_hull_meV_per_atom": 52, "magnetic_order": "ferromagnetic", "kind_of_order_is_decided_in_this_method": false}, "notes_on_the_results": {"notes": ["None of the figures below is given as a value, since it is an oxide, a chalcogenide or a halide of Eu with under 0.5 eV of gap in r²SCAN, which is often false, as semilocal functionals put Eu's filled f levels too high, and then spoils the anisotropy.", "Spin–orbit coupling is added to the collinear state by second variation, and then self-consistently. In r²SCAN the spin moments within atomic spheres are Eu 6.72 μB. The net spin moment gives μ₀M = 0.91 T. Without spin–orbit coupling, and on a rough k-mesh, the gap is about 0.3 eV. With the coupling, the narrowest in the self-consistent runs is 0.07 eV.", "The spins come out lying in the plane at right angles to c. Along c they cost 0.240 meV per magnetic atom more, so K = −0.43 MJ/m³, to within about 0.01 from the k-points and their smearing.", "Orbital moments within atomic spheres, in second variation, with the spins along c and then along a, and positive where parallel to the atom's spin: Eu −0.018 and −0.022 μB.", "The remaining notes are on the crystal's structure and ground state.", "Going by its formulas, the lowest mixture of competing phases holds more trivalent Eu than the crystal does. r²SCAN binds that ion too weakly, and so puts the crystal too low against that mixture.", "The magnetic order is undecided, since the lowest states are too close to rank with confidence.", "The gap depends on the order: in r²SCAN and on the same k-points, another state, with opposed spins and no net moment, has a gap that is 0.11 eV wider."]}, "run_times": {"this_property": ["r²SCAN single point with force-theorem magnetic anisotropy (13 atoms, 108 k-points, spin-polarised): 94 s on 4 vCPUs (Intel Xeon).", "r²SCAN single point with force-theorem magnetic anisotropy (13 atoms, 108 k-points, 864-point k-mesh for the non-self-consistent bands, spin-polarised): 74 s on 16 vCPUs (Intel Xeon).", "pymatgen, Ewald sums of magnetic dipoles: 2 s on 4 vCPUs (AMD EPYC).", "r²SCAN+SOC single point, 2 runs (13 atoms, 864 k-points): 99 s to 13 min each on 16 vCPUs.", "Together these used 4.4 vCPU-hours."]}}